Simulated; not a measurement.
{"formula": "Ag2MnAlSe4", "space_group": "I-4", "property": "band gap", "method": {"name": "HSE06, without phonons or spin–orbit coupling", "program": "dft", "known_error": "In our tests HSE06 and r²SCAN disagreed on which magnets are half-metals, as on Co₂MnSi and Co₂FeSi, and we have no test of one spin's gap against measurement."}, "notes": ["HSE06 exaggerates a metal's splitting of the spins, and can make a half-metal of one that really has no such gap, or no moments.", "The calculation keeps the crystal's symmetry, so it could miss a gap that needs orbitals or charges to order, or atoms to pair.", "The remaining notes are on the crystal's structure and ground state.", "Without a U, r²SCAN+rVV10 can turn an insulating sulfide or selenide with moments into a metal, as r²SCAN did GaV₄S₈ in our tests, though most such metals had no gap in HSE06 either.", "r²SCAN+rVV10 can give a metal moments that are too large, or that the real one lacks, and can choose the wrong order."], "caution": "The crystal's structure or ground state is in some doubt; see the notes after the results.", "structure": {"cell": {"a": 5.897, "c": 11.292}, "sites": [["Ag", "2a", 0, 0, 0], ["Ag", "2c", 0, 0.5, 0.25], ["Mn", "2b", 0, 0, 0.5], ["Al", "2d", 0, 0.5, 0.75], ["Se", "8g", 0.2229, 0.2562, 0.6278]], "relaxed_in": "r²SCAN+rVV10", "starting_structure": "a calculated one from the Alexandria database"}, "values": {"band_gap_eV": 0.0, "gap_of_one_spin_eV": 3.11}, "ground_state": {"method": "r²SCAN+rVV10", "program": "dft", "energy_above_hull_meV_per_atom": 58, "band_gap_eV": 0.0, "magnetic_order": "ferromagnetic"}, "notes_on_the_results": {"notes": ["It is a half-metal in HSE06: the minority spin has a gap of 3.11 eV, with the Fermi level about 0.6 eV above the gap's lower edge.", "In r²SCAN+rVV10 it is a half-metal too.", "The remaining notes are on the crystal's structure and ground state.", "The Mn ions lie on a symmetry axis and, by a rough count from the net moment, may have their d level partly filled. Uniform strains that split it led to no clearly lower state, but no run started from a Jahn–Teller distortion that alternates from ion to ion. So r²SCAN+rVV10 could have missed a gap that needs such a distortion, or an order of the orbitals or charges."]}, "run_times": {"this_property": ["HSE06 single point with band energies, 2 runs (8 atoms, 75 k-points, bands at 9 k-points, spin-polarised): 61 to 71 s each on 16 vCPUs (AMD EPYC).", "PBEsol+U single point, 2 runs (8 atoms, 16 k-points, spin-polarised): 7 to 10 s each on 4 vCPUs (AMD EPYC).", "PBEsol+U search for the lowest filling of the orbitals (8 atoms, 16 k-points, spin-polarised, light settings): 6 s on 4 vCPUs (AMD EPYC).", "Together these used 37 vCPU-minutes."]}}